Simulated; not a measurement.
{"formula": "SrCa3Rh", "space_group": "Pm-3m", "property": "orbital make-up of the electronic states", "method": {"name": "r²SCAN, with Löwdin's projections of the states", "program": "our DFT code", "known_error": "In our tests on 61 crystals, our DFT code and VASP agreed within 0.05 eV on a centre and 1 point on a share nine times in ten, but another choice of orbitals often changes a share by 10 to 60% of itself, and typically moves a centre by 0.1 eV, or by 0.3 for an early metal's d and 0.7 for a metal's p."}, "notes": ["Our DFT code projects the states on free atoms' orbitals, made orthogonal by Löwdin's method, and our own script averages over energy, so counts and shares are approximate."], "caution": "Some of these results are doubtful; see the notes after them.", "structure": {"cell": {"a": 5.649}, "sites": [["Sr", "1a", 0, 0, 0], ["Ca", "3c", 0, 0.5, 0.5], ["Rh", "1b", 0.5, 0.5, 0.5]], "relaxed_in": "r²SCAN", "starting_structure": "a calculated one from the Alexandria database"}, "values": {"filled_shells": null, "shares_at_the_fermi_level_percent": null}, "ground_state": {"method": "r²SCAN", "program": "our DFT code", "energy_above_hull_meV_per_atom": 35, "magnetic_order": "ferromagnetic", "kind_of_order_is_decided_in_this_method": false}, "notes_on_the_results": {"notes": ["A run for this analysis departs from the ground state's: a moment differs by 0.41 μB. So one of the two isn't converged, or they are in different states. For that reason its figures, which follow, don't count as the crystal's values. Filled states per atom, of the shells that this analysis covers, with their centre, and in brackets their mean energies around the 10% and the 90% mark: Rh 4d, 9.2 electrons at −1.81 eV (−2.02 to −1.34). Energies are from the Fermi level, and states are counted down to −12 eV. A shell may have gaps between its marks, and a little weight in a distant band can pull either one far out.", "A run for this analysis departs from the ground state's: a moment differs by 0.41 μB. So one of the two isn't converged, or they are in different states. For that reason its figures, which follow, don't count as the crystal's values. States at the Fermi level, per eV and per atom of each element: Sr 4d 0.998, Ca 3d 0.464 and Rh 4d 0.229. So the states there are 27% Sr 4d, 38% Ca 3d, 6% Rh 4d and 28% in other orbitals. The d shells of Sr and Ca are wide enough to take in part of their neighbours' states, so their shares can be too high. All the states, of both spins, per eV and atom: 0.732 at the Fermi level. Below it they average 0.804 over 0.3 eV and 0.722 over 1.5 eV, and above it 0.847 and 0.886. Within 1.5 eV of the Fermi level, and averaged over about 0.1 eV, that density is highest (1.28) at +1.10 eV. It is lowest (0.35) at +0.40 eV.", "The remaining notes are on the crystal's structure and ground state.", "The magnetic order is undecided, since a rougher run with opposed spins, which are slight within the atomic spheres, ended near or below parallel spins and wasn't followed up. DFT often gives a metal weak moments that the real one lacks, so this one's may not be real."]}, "run_times": {"this_property": ["Our DFT code, r²SCAN single point with density of states, 4 runs (5 atoms, 7×7×7 k-mesh, 12×12×12 k-mesh for the density of states, spin-polarised): 65 to 73 s each on 4 vCPUs (Intel Xeon), summing to 4.6 min.", "Our DFT code, r²SCAN single point with density of states, 4 runs (5 atoms, 10×10×10 k-mesh, 12×12×12 k-mesh for the density of states, spin-polarised): 18 to 48 s each on 16 vCPUs, summing to 2.5 min.", "Together these used 58 vCPU-minutes.", "Of these, the runs added for the analysis of the shells (methods run: r²SCAN) used 31 vCPU-minutes.", "Of these, the runs added for the analysis of the Fermi level (methods run: r²SCAN) used 27 vCPU-minutes.", "A calculation may also rest on runs that weren't added for it."]}}